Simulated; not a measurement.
{"formula": "PtS2", "space_group": "R-3m", "property": "refractive index and optical absorption", "method": {"name": "r²SCAN+rVV10 by independent particles, moved to HSE06's gap, without excitons, local fields, phonons or spin–orbit coupling", "program": "dft", "known_error": "In our tests on 54 crystals with direct gaps over 1.2 eV, it missed the refractive index measured below the gap by 3% on average, while Abbe numbers were about a quarter too high, and absorption near the edge was often only half the measured."}, "notes": ["Local fields would lower the index and the absorption most for light polarised perpendicular to its layers. In our tests on four layered semiconductors, that index less the one within the layers was 0.2 to 0.6 too high, so a large birefringence may be half the real one, and a small one many times too small or of the wrong sign. If p, d or f levels of Pt form a band edge, spin–orbit coupling mixes them, which can brighten a weak or forbidden transition, though not one that parity forbids, and can shrink the spread between polarisations.", "The onsets share the error of HSE06's gap. In our tests on nine compounds of Pd, Pt or Ir without moments, none an oxide, fluoride or chloride, HSE06 missed the measured gap by 0.3 eV on average, either way.", "Coordinates of k are in the reciprocal axes of the conventional cell.", "The remaining notes are on the crystal's structure and ground state.", "The gap in r²SCAN+rVV10 is typically 20 to 30% too narrow, by our tests."], "caution": "Some of these results are doubtful; see the notes after them.", "structure": {"cell": {"a": 3.529, "c": 16.569}, "sites": [["Pt", "3a", 0, 0, 0], ["S", "6c", 0, 0, 0.2583]], "relaxed_in": "r²SCAN+rVV10", "starting_structure": "a calculated one from the Open Quantum Materials Database"}, "values": {"refractive_index_at_long_wavelengths": 3.34, "electronic_permittivity": 11.2, "refractive_index_at_589_nm": 4.21, "refractive_index_at_589_nm_by_polarisation": {"across c": 4.37, "along c": 3.88}, "birefringence_at_long_wavelengths": 0.6, "birefringence_at_589_nm": 0.492, "abbe_number": null, "onset_of_direct_absorption_at_1_per_μm_eV": 2.02, "onset_above_band_gap_eV": 0.26, "onset_of_direct_absorption_at_10_per_μm_eV": 2.36, "direct_absorption_at_589_nm_per_μm": 3.3, "efficiency_of_an_ideal_solar_cell_0.5_μm_thick_by_direct_absorption_percent": 18.7}, "ground_state": {"method": "r²SCAN+rVV10", "program": "dft", "energy_above_hull_meV_per_atom": 9, "magnetic_order": "none"}, "notes_on_the_results": {"notes": ["Every transition is moved up by 0.66 eV, which makes the least direct gap 2.01 eV, as in HSE06. The band gap in HSE06 is 1.76 eV, and without phonons nothing is absorbed between the two.", "The transition across r²SCAN+rVV10's least direct gap, at a point near k = (0.23, 0, 0.9), is weak: its Kane energy 2|p|²/m is 0.80 eV, as a mean over polarisations (0.03 across c and 2.4 along c). The first transition at that point whose mean Kane energy is 1 eV or more lies 0.72 eV higher.", "Some polarisation reaches 1 per μm at 2.01 eV, and at 2.23 eV all of them do, a spread of 0.21 eV. By axis, it is first reached at 2.23 eV across c and 2.01 eV along c.", "Up to 9 eV, the mean ε₂, smoothed, has peaks of 21 at 3.4 eV and 8.5 at 8.1 eV.", "Light of 589 nm lies above the direct gap, so the index there is the real part of a complex one, which we haven't tested and which can change fast with the wavelength. The mean index rises by 0.7591 from 656 to 486 nm, for an Abbe number of 4.2, which doesn't count, since the crystal absorbs at or near those wavelengths.", "Sunlight (AM1.5G) offers 20.7 mA/cm² above the band gap of 1.76 eV, of which a film 500 nm thick on a mirror, with no reflection at its front, absorbs 14.0 by direct transitions. With only the radiative loss of a perfect absorber with that gap, a film's efficiency would be 18.7%.", "Spin–orbit coupling, which is left out, widens the least direct gap by 0.05 eV, and may move the onsets by as much.", "The remaining notes are on the crystal's structure and ground state.", "The crystal lies 9 meV per atom above another structure of this formula, a measured one (COD 1541044) in space group P-3m1."]}, "run_times": {"this_property": ["HSE06 single point with band energies, 2 runs (3 atoms, 256 k-points): 11 s (bands at 4 k-points) and 11 s (bands at 1 k-point) on 16 vCPUs (AMD EPYC).", "r²SCAN+rVV10 single point with independent-particle optics, 2 runs (3 atoms, 256 k-points): 4 s (1 k-point for the optics, 11 empty bands) and 23 s (18 empty bands) on 4 vCPUs (Intel Xeon).", "Together these used 7.7 vCPU-minutes."]}}